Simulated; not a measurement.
{"formula": "Ca5Ta4O15", "space_group": "P-3c1", "property": "refractive index and optical absorption", "method": {"name": "r²SCAN by independent particles, moved to HSE06's gap, without excitons, local fields, phonons or spin–orbit coupling", "program": "dft", "known_error": "In our tests on 54 crystals with direct gaps over 1.2 eV, it missed the refractive index measured below the gap by 3% on average, while Abbe numbers were about a quarter too high, and absorption near the edge was often only half the measured."}, "notes": ["The onsets share the error of HSE06's gap. In our tests on 35 oxides of early transition metals to which it gave over 4 eV, HSE06's gap was always wider than the measured one, mostly an edge of absorption, by 1.0 eV on average.", "The remaining notes are on the crystal's structure and ground state.", "In a wide-gap oxide of Ti, V, Nb, Ta, Mo or W, the gap in r²SCAN is typically 0 to 15% below the measured edge of absorption, by our tests.", "With spin–orbit coupling a gap in r²SCAN is usually too narrow, so it needn't be nearer the real one than the gap without."], "caution": "Some of these results are doubtful; see the notes after them.", "structure": {"cell": {"a": 5.484, "c": 23.238}, "sites": [["Ca", "2b", 0, 0, 0], ["Ca", "4d", "1/3", "2/3", 0.1169], ["Ca", "4d", "1/3", "2/3", 0.2685], ["Ta", "4c", 0, 0, 0.1569], ["Ta", "4d", "1/3", "2/3", 0.4475], ["O", "6e", 0.5, 0, 0], ["O", "12g", 0.0734, 0.338, 0.1928], ["O", "12g", 0.0976, 0.3223, 0.9044]], "relaxed_in": "r²SCAN", "starting_structure": "a calculated one from the Materials Project"}, "values": {"refractive_index_at_long_wavelengths": 2.02, "electronic_permittivity": 4.08, "refractive_index_at_589_nm": 2.06, "refractive_index_at_589_nm_by_polarisation": {"across c": 2.09, "along c": 2.02}, "birefringence_at_long_wavelengths": 0.061, "birefringence_at_589_nm": 0.064, "abbe_number": 34, "onset_of_direct_absorption_at_1_per_μm_eV": 4.99, "onset_above_band_gap_eV": 0.06, "onset_of_direct_absorption_at_10_per_μm_eV": 5.67, "direct_absorption_at_589_nm_per_μm": 0, "efficiency_of_an_ideal_solar_cell_0.5_μm_thick_by_direct_absorption_percent": 0.0}, "ground_state": {"method": "r²SCAN", "program": "dft", "energy_above_hull_meV_per_atom": 59, "magnetic_order": "none"}, "notes_on_the_results": {"notes": ["Every transition is moved up by 1.04 eV, which makes the least direct gap 4.93 eV, as in HSE06. That is also its band gap.", "The transition across r²SCAN's least direct gap, at Γ, is weak: its Kane energy 2|p|²/m is 0.06 eV, as a mean over polarisations (0.08 across c and 0.01 along c). Several states lie at each end, and the Kane energy is summed over those at one end. The first transition at that point whose mean Kane energy is 1 eV or more lies 0.77 eV higher.", "Up to 12 eV, the mean ε₂, smoothed by 0.1 eV, has peaks of 6.0 at 7.5 eV and 4.8 at 10.6 eV.", "Spin–orbit coupling, which is left out, narrows the least direct gap by 0.12 eV, and may move the onsets by as much.", "The remaining notes are on the crystal's structure and ground state.", "Another structure of this formula, one built by analogy with a form of Sr₅Ta₄O₁₅, in space group P-3c1 too but with its atoms arranged differently, lies 57 meV per atom below the crystal.", "The ground state's band edges weren't searched for again with spin–orbit coupling, so its gap with that may be too wide."]}, "run_times": {"this_property": ["HSE06 single point with band energies (48 atoms, 16 k-points, bands at 4 k-points): 31 s on 32 vCPUs (AMD EPYC).", "r²SCAN single point with independent-particle optics (48 atoms, 36 k-points, 416 bands, k·p interpolation between the k-points): 61 s on 16 vCPUs (AMD EPYC).", "r²SCAN single point with independent-particle optics (48 atoms, 36 k-points, 1 k-point for the optics, 169 empty bands): 25 s on 16 vCPUs (AMD EPYC).", "Together these used 39 vCPU-minutes."]}}